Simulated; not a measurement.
{"formula": "AgMgCo2F8", "space_group": "Amm2", "property": "a calculation that gave no result", "of": {"calculation": "the phonons' Boltzmann equation", "settings": {"functional": "r2SCAN+U", "temperature": 300, "grain": 100}}, "method": {"name": "the phonons' Boltzmann equation, for the crystal as relaxed in r²SCAN+U (U = 2.3 eV on Co)", "program": "dft"}, "notes": ["The remaining notes are on the crystal's structure and ground state.", "r²SCAN+U can choose the wrong magnetic order, or give one to a crystal that really has none.", "With a U, an order of the d orbitals can distort a crystal far more than it really does."], "caution": "Some of these results are doubtful; see the notes after them.", "structure": {"cell": {"a": 6.513, "b": 6.692, "c": 6.7}, "sites": [["Ag", "2a", 0, 0, 0], ["Mg", "2b", 0.5, 0, 0.0021], ["Co", "4c", 0.2604, 0, 0.5017], ["F", "4c", 0.2803, 0, 0.2069], ["F", "4c", 0.2802, 0, 0.7969], ["F", "4d", 0, 0.1843, 0.5061], ["F", "4e", 0.5, 0.201, 0.5]], "relaxed_in": "r²SCAN+U (U = 2.3 eV on Co)", "starting_structure": "a calculated one from the Alexandria database"}, "ground_state": {"method": "r²SCAN+U", "program": "dft", "energy_above_hull_meV_per_atom": 43, "magnetic_order": "antiferromagnetic"}, "notes_on_the_results": {"notes": ["Those differ slightly, which adds to the error of any difference between the runs, and can by itself fail a check.", "It was stopped before it finished.", "The remaining notes are on the crystal's structure and ground state.", "The crystal's structure is within 0.1 Å of space group Cmmm.", "The crystal's relaxation began in space group Cmmm with 12 atoms in the primitive cell, and didn't keep that symmetry.", "The crystal has moments on Ag, which has no U, and in our tests on such compounds the gap in r²SCAN+U was typically a third of HSE06's."]}, "run_times": {"this_calculation": ["Drawing of randomly displaced supercells: 3 s on 4 vCPUs (Intel Xeon).", "PBEsol+U single point, 4 runs (24 atoms, spin-polarised): from 9 s to 28 s (both of those: 16 k-points, light settings) on 4 vCPUs (Intel Xeon), summing to 88 s.", "PBEsol+U single point (24 atoms, 128 k-points, spin-polarised): 30 s on 16 vCPUs (Intel Xeon).", "PBEsol+U search for the lowest filling of the orbitals, 2 runs (24 atoms, 16 k-points, spin-polarised, light settings): 31 s to 6.7 min each on 4 vCPUs (Intel Xeon).", "r²SCAN+U single point, with its SCF unconverged, 22 runs (spin-polarised): from 14 min (72 atoms, 16 k-points) to 3.7 h (120 atoms, 16 k-points) on 16 vCPUs, summing to 27 h.", "r²SCAN+U single point, 35 runs (spin-polarised): from 3.8 min (72 atoms, 18 k-points) to 97 min (120 atoms, 50 k-points) on 16 vCPUs, summing to 13 h.", "r²SCAN+U single point (120 atoms, 50 k-points, spin-polarised): 48 min on 32 vCPUs (Intel Xeon).", "PBEsol+U relaxation, 2 runs (24 atoms, spin-polarised): 25 s (72 k-points, 7 steps) and 29 s (128 k-points, 2 steps) on 16 vCPUs (Intel Xeon).", "PBEsol+U single point with band energies, 2 runs (24 atoms, 128 k-points, spin-polarised): 31 s (bands at 18 k-points) and 57 s (bands at 95 k-points) on 16 vCPUs (Intel Xeon).", "r²SCAN+U single point, 17 runs (spin-polarised): from 34 min (72 atoms, 16 k-points) to 4.5 h (72 atoms, 24 k-points) on 32 vCPUs (Intel Xeon), summing to 37 h.", "r²SCAN+U single point, unfinished, 4 runs (120 atoms, spin-polarised): from 5.0 h (16 k-points) to 5.0 h (18 k-points) on 16 vCPUs (Intel Xeon), summing to 20 h.", "r²SCAN+U single point, unfinished (72 atoms, 24 k-points, spin-polarised): 5.0 h on 32 vCPUs (Intel Xeon).", "Together these used 2341 vCPU-hours."]}}